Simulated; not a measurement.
{"formula": "CeFe4P12", "space_group": "Im-3", "property": "point defect", "of": {"defect": "Ce vacancy"}, "method": {"name": "HSE06 supercell at one k-point, with the atoms held where r²SCAN left them after a search in PBEsol, and corrected for its size", "program": "VASP 6.6.1, with our DFT code for the band gap and the permittivities, and pydefect 0.10.1 for the correction"}, "notes": ["Charges from +2 to −4 were calculated, in a supercell of 68 atoms whose images lie 11.0 Å apart. There, at one mean-value k-point, away from Γ, VASP relaxed twelve defect structures with PBEsol, and then, with r²SCAN, the best at each charge that the defect held. A relaxation stops, often at its first step in the second functional, once it is predicted to gain under 4 meV more in the first or 8 meV in the second, and that gain is counted. One that runs out of steps may have up to 50 meV left. The size correction (after Kumagai and Oba) uses a static permittivity of 38.", "HSE06 may make the gap of a non-magnetic compound of Fe far too wide, as it does pyrite's by over 1 eV, so levels may lie nearer one edge or both than is given.", "The remaining notes are on the crystal's structure and ground state.", "r²SCAN leaves the 4f electron of trivalent Ce at the Fermi level, which can make an insulator a metal. A partly filled 4f shell has several states in r²SCAN, and a calculation can end in one that is up to 0.1 eV per atom above the lowest."], "caution": "Some of these results are doubtful; see the notes after them.", "structure": {"cell": {"a": 7.761}, "sites": [["Ce", "2a", 0, 0, 0], ["Fe", "8c", 0.25, 0.25, 0.25], ["P", "24g", 0, 0.151, 0.3513]], "relaxed_in": "r²SCAN", "starting_structure": "a calculated one from the Materials Project"}, "values": {"host_band_gap_eV": 1.15, "stable_charges": null, "transition_levels": [{"charges": "0/-1", "above_valence_band_eV": null, "below_conduction_band_eV": null}, {"charges": "-1/-2", "above_valence_band_eV": null, "below_conduction_band_eV": null}, {"charges": "-2/-4", "above_valence_band_eV": null, "below_conduction_band_eV": null}]}, "ground_state": {"method": "r²SCAN", "program": "our DFT code", "energy_above_hull_meV_per_atom": 0, "magnetic_order": "none"}, "notes_on_the_results": {"notes": ["VASP then ran HSE06 on two of the defect's structures and on the perfect cell, with the atoms held. Those are the states that were stable in r²SCAN or might become so, and the hybrid hasn't tested any other charge. The valence-band top is the perfect cell's highest level, moved by r²SCAN's step from its k-point to the true top, and the gap of 1.2 eV is HSE06's by our DFT code.", "As the Fermi level rises through the gap, the defect's charge seems to go from 0 to −1, then −2, then −4. (0/−1) isn't settled: at a charge of 0, a further hole may well be held like the one before it, but this method can't show by how much. (−1/−2) isn't settled: at a charge of −1, its hole might trap itself in so polar a crystal, and no distortion that would trap it was calculated. (−2/−4) isn't settled: at a charge of −3, its hole might trap itself in so polar a crystal, and no distortion that would trap it was calculated. The charge of −2 may not be stable at all, since the state at a charge of −3 may lie lower. It isn't known whether the defect can turn positive.", "Counting from the valence-band top, the study from r²SCAN's energies, in the same gap, has (0/−1) not settled; (−1/−2) not settled; (−2/−3) not settled; (−3/−4) not settled. Not all of that study's levels are settled.", "At a charge of −2, its 12 nearest P (at first 2.97 Å away) move about 0.05 Å inwards, and its 8 nearest Fe (at first 3.36 Å away) move by under 0.05 Å on average. At a charge of −4, its 12 nearest P (at first 2.97 Å away) move about 0.1 Å inwards, and its 8 nearest Fe (at first 3.36 Å away) move about 0.05 Å outwards.", "At a charge of −2 a carrier has a wide orbital, which in so small a cell gains up to 0.14 eV too much by exchange with itself, so it may be bound that much less.", "Much of the conduction-band bottom lies on Ce, whose 4f levels r²SCAN misplaces, so the defect's levels are less sure than usual.", "These further numbers aren't settled. By HSE06's own states, at −2 and −4, (−2/−4) lies 0.21 eV above the valence-band top. The energy of so spread a hole depends on the cell. At its one k-point, the perfect crystal's highest filled level lies 0.30 eV below the valence-band top, and the hole gains up to 0.14 eV by exchange with itself.", "The study in r²SCAN has these doubts, which the hybrid hasn't tested. Two or more of the vacancy's holes can bond the anions around it in many ways, and the search began from few of those. In our tests on cations' vacancies a wider one lowered some states by over 1 eV, and changed the stable charges of 25 of 38, mostly by adding a positive one low in the gap. So at the charges that hold that many holes the energy may be too high, and a stable charge or a level may be missing or wrong.", "The remaining notes are on the crystal's structure and ground state.", "At its size, the gap in r²SCAN is typically 20 to 40% too narrow, by our tests, and can be under half the real one."], "on_the_method": {"known_error": "This sort of defect wasn't checked systematically, but donors' levels deeper than 0.1 eV were 0.3 eV from measured ones on average, and anion vacancies' 0.5 eV."}}, "run_times": {"this_property": ["Our DFT code, r²SCAN single point (17 atoms, 4×4×4 k-mesh): 22 s on 4 vCPUs (Intel Xeon Platinum 8175M).", "Our DFT code, HSE06 single point with band energies (17 atoms, 4×4×4 k-mesh, bands at 1 k-point): 54 s on 16 vCPUs (Intel Xeon).", "Our DFT code, r²SCAN single point with band energies (17 atoms, 5×5×5 k-mesh, bands at 4 k-points): 10 s on 4 vCPUs (Intel Xeon).", "Our DFT code, r²SCAN DFPT Γ-point phonons, permittivity and Born charges with their ground state (17 atoms, 6×6×6 k-mesh, 8×8×8 k-mesh for the field's response in a reduced basis): 9.9 min on 16 vCPUs (AMD EPYC).", "pydefect, finite-size charge corrections, 15 runs: 2 to 3 s each on 4 vCPUs (AMD EPYC), summing to 37 s.", "Its runs, timed or not, include those on the perfect crystal, and the semilocal search for the defect's structures."]}}